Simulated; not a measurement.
{"formula": "FeRh5Cu2", "space_group": "I4/mmm", "property": "magnetic ground state among collinear orders", "method": {"name": "r²SCAN", "program": "dft", "known_error": "On metals of V to Ni other than oxides and halides in our tests, it told rightly whether a magnet has a net moment or is an antiferromagnet in 82 of 96, made strong magnets' net moments 14% too large on average, and gave moments to 13 of 22 that have no magnetic order. Its competing phases and elements may have used any of our builds. Put on one zero, their energies agreed within 0.13 meV per atom in nine of ten, but about one magnetic run in fifty ended in another state."}, "notes": ["The moments are spins alone, and a site's is that within a sphere whose radius is about 0.4 of its atom's shortest bond.", "A label such as Rh2 counts that element's sites, in the structure's order.", "r²SCAN puts the magnetic metals Cr, Fe and Co too low in energy beside many of their compounds, so one that has been made can seem unstable, most of all where that element is among its competing phases.", "Plain r²SCAN's moments in the antiferromagnetic metals that we tested were about right where the measured ones are large, but 1 to 2 μB too high where those are about 2 μB or less. Plain r²SCAN also gives moments, small or large, to many metals that have no magnetic order."], "caution": "Some of these results are doubtful; see the notes after them.", "structure": {"cell": {"a": 3.785, "c": 14.622}, "sites": [["Fe", "2a", 0, 0, 0], ["Rh", "2b", 0, 0, 0.5], ["Rh", "8g", 0, 0.5, 0.1256], ["Cu", "4e", 0, 0, 0.2501]], "relaxed_in": "r²SCAN", "starting_structure": "a calculated one from the Alexandria database"}, "values": {"magnetic_order": "antiferromagnetic", "kind_of_order_is_decided_in_this_method": true, "net_moment_μB_per_formula_unit": 0.0, "site_moments_μB": {"Fe": [3.3, -3.3], "Rh2": [0.19, -0.19, 0.0]}, "list_of_orders": [{"order": "the ground state's order (spins opposed in half of the Fe–Fe pairs at 3.79 Å and half at 7.77 Å)", "energy_meV_per_magnetic_atom": -34}, {"order": "parallel spins", "energy_meV_per_magnetic_atom": 0}, {"order": "spins opposed in none of the Fe–Fe pairs at 3.79 Å and all at 7.77 Å", "energy_meV_per_magnetic_atom": 8.9}, {"order": "spins opposed in all of the Fe–Fe pairs at 3.79 Å and half at 7.77 Å", "energy_meV_per_magnetic_atom": 116}]}, "ground_state": {"method": "r²SCAN", "program": "dft", "energy_above_hull_meV_per_atom": 59}, "notes_on_the_results": {"notes": ["By their coarse meshes of k-points, the list's energies can be several meV off.", "Spins are opposed in half of the Fe–Fe pairs at 3.79 Å and in all at 5.35 Å. The spins form alternating (101) layers, 3.7 Å apart.", "This is the lowest state found from five collinear starts. The list's distances and energies, per Fe, are from rougher runs with fewer k-points, on the structure relaxed from parallel spins. With the two compared states relaxed and with the full k-points, this state lies 31 meV per Fe below parallel spins. The list leaves out the state without moments, which lies at +1309."]}}